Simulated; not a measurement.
{"title": "On fluorinated bixbyite In₂O₃(111), with 3.4 F per nm², one In atom takes 2 I in exchange for the surface's halide", "sort": "ligand exchange", "process": "A model of a step in thermal atomic layer etching. Materials and reagents are varied systematically, so this pair needn't be a known or workable etch.", "surface": "fluorinated bixbyite In₂O₃(111), with 3.4 F per nm². The reacting atom is one of the top In atoms, chosen for its bonds to F. It starts with 3 O and 3 F as neighbours, of which no F is terminal.", "notation": "Each energy is that of its equation's right side less the left, so it's negative where energy is released. What isn't in square brackets is a gas.", "series": [{"series": "On fluorides and fluorinated surfaces, a metal atom takes 2 I in exchange for the surface's halide", "what_changes": "the surface", "here": "fluorinated bixbyite In₂O₃(111), with 3.4 F per nm²"}, {"series": "On fluorinated bixbyite In₂O₃(111), with 3.4 F per nm², one In atom takes 2 of an anionic ligand in exchange for the surface's halide", "what_changes": "the ligand", "here": "I"}, {"series": "On fluorinated bixbyite In₂O₃(111), with 3.4 F per nm², one In atom takes one I after another", "what_changes": "their number", "here": 2}], "method": {"slab": "The slab was cut from the bulk crystal, with 3 trilayers, of which the lowest is held. Some of the top layer's O were each exchanged for two F, at places that were sought with the learned potential PET-MAD and ranked in r²SCAN+rVV10. Its back has the same ending, which is held too. For this record DFT relaxed all but the 43 held atoms of the slab's 126 (In₄₈O₆₆F₁₂), in a periodic cell of 14.32 by 14.32 Å at 120° (1.78 nm²) that is 27.5 Å high.", "dft": "Plane-wave PAW DFT in our DFT code, with a cutoff of 570 eV (around which the plane waves fade out), a 2×2 mesh of k-points shifted from Γ by 0.5 and 0.5 of a step, Gaussian smearing of 0.02 eV and a dipole correction. Each gas is one molecule in a box, at the same cutoff. Structures were converged on r²SCAN+rVV10's own forces, to 0.03 eV/Å unless a doubt says otherwise, by our optimiser, in which a learned potential only chooses the next point. Each energy is then a single point with a search for lower electronic states, magnetic ones included. The values in HSE06-D3(BJ), rev-vdW-DF2, RPBE and ωB97M-V are such single points on r²SCAN+rVV10's structures, and not those methods' own minima or saddles. RPBE has no dispersion term, so can put a state that dispersion binds, as it does a large adsorbed molecule, far too high.", "search": "Each changed surface was searched with the potential PET-MAD-S 1.6, learned from r²SCAN without spin, with D3(BJ) added, in 144 to 576 relaxations from random starts, short hot dynamics, ligands placed anew and hops of anions. Only forms in which every ligand is whole and bonded to the reacting atom, and no other metal atom has moved by over 1.6 Å, were counted. Those counts include a deeper search, from new starts and with more moves of anions, for the surface with 2 I on its In atom and 2 F fewer and the surface without its In atom and 3 F. The vacancy was also searched without the limit on moves, which gained 0.1 eV at most. Molecules' shapes and spins were searched with the learned potential OrbMol-v2. DFT relaxed the lowest one or few of each, and its own lowest is given. A lower form may exist."}, "known_errors": ["This sort missed our check against the temperatures at which chlorosilanes and TiCl₄ begin to etch fluoride powders, which tests only an order. Over 17 cases, the energy of an atom's whole removal from one flat face in r²SCAN+rVV10 put 28 of 38 like pairs (74%) in the measured order, where the mark was 75% and chance gives 50%. Those cases rest on seven slabs, and no other ligand or sort of surface was tested.", "A search with twice the effort and another seed led DFT to a form of one of the changed surfaces over 0.1 eV lower in 11 of 46 repeated cases (by up to 1.33 eV). Those repeats were made without any deeper search. On halides, slabs with 1.5 to 2.1 times the atoms changed 12 cases' energies by 0.076 eV on average (2.1% of their mean size), and by at most 0.22. VASP, on the same structures and where it found the same total moments, changed 26 cases' energies by 0.035 eV on average (1.3% of their mean size), and by at most 0.18. A finer k-mesh changed 24 cases' energies by 0.007 eV on average (0.2% of their mean size), and by at most 0.08.", "With two or more ligands on the atom, one search alone can miss a far lower form. ", "Molecules and crystals passed our check of the changes between like cases, against measured or tabulated enthalpies, which include the vibrations that these energies lack. r²SCAN+rVV10's mean errors, with their shares of the enthalpies' mean size, were 0.17 eV (5%) for 19 sublimations of halides, 0.10 eV (9%) for 13 gaseous dimers and adducts, 0.31 eV (33%) for 9 gas reactions that each exchange two to four F for Cl (half of it from InF₃ alone) and 0.33 eV (35%) for 4 reactions that form gaseous acetylacetonates. In the first two groups its values mostly lie above the enthalpies. On r²SCAN+rVV10's structures the four shares were 4, 8, 50 and 52% in HSE06-D3(BJ); 11, 10, 39 and 46% in rev-vdW-DF2; 43, 42, 41 and 53% in RPBE; 4, 5, 35 and 24% in ωB97M-V.", "Energies are electronic ones, extrapolated to no smearing, with no zero-point, thermal or entropy terms and no spin–orbit coupling. They hold for this slab and coverage, and the slab's size wasn't varied for this case.", "These are differences between minima. No barrier was calculated, nor any decomposition of the ligands, and each gas is the one written molecule, though some would condense or form larger ones."], "values": [{"quantity": "energy to take up the last ligand from its acid", "definition": "[the surface with 1 I on its In atom and 1 F fewer] + HI → [the surface with 2 I on its In atom and 2 F fewer] + HF", "eV": {"r²SCAN+rVV10": -0.37, "HSE06-D3(BJ)": -0.75, "rev-vdW-DF2": -0.37, "RPBE": -0.08, "ωB97M-V": -0.43}, "agreement": "The 4 methods with dispersion agree on the sign, and span 0.38 eV, or 103% of r²SCAN+rVV10's value. RPBE, without dispersion, has the same sign as r²SCAN+rVV10."}, {"quantity": "energy for the atom to leave with its ligands", "definition": "[the surface with 2 I on its In atom and 2 F fewer] → [the surface without its In atom and 3 F] + InFI₂", "eV": {"r²SCAN+rVV10": 5.64, "HSE06-D3(BJ)": 5.66, "rev-vdW-DF2": 4.58, "RPBE": 2.41, "ωB97M-V": 5.75}, "agreement": "The 4 methods with dispersion agree on the sign, and span 1.17 eV, or 21% of r²SCAN+rVV10's value. RPBE, without dispersion, has the same sign as r²SCAN+rVV10."}, {"quantity": "energy for the atom to leave as its plain halide", "definition": "[the starting surface] → [the surface without its In atom and 3 F] + InF₃", "eV": {"r²SCAN+rVV10": 6.65, "HSE06-D3(BJ)": 6.17, "rev-vdW-DF2": 5.54, "RPBE": 3.88, "ωB97M-V": 6.68}, "agreement": "The 4 methods with dispersion agree on the sign, and span 1.14 eV, or 17% of r²SCAN+rVV10's value. RPBE, without dispersion, has the same sign as r²SCAN+rVV10."}, {"quantity": "energy of the whole removal from this site", "definition": "[the starting surface] + 2 HI → [the surface without its In atom and 3 F] + InFI₂ + 2 HF", "eV": {"r²SCAN+rVV10": 4.64, "HSE06-D3(BJ)": 3.94, "rev-vdW-DF2": 3.61, "RPBE": 2.01, "ωB97M-V": 4.66}, "agreement": "The 4 methods with dispersion agree on the sign, and span 1.05 eV, or 23% of r²SCAN+rVV10's value. RPBE, without dispersion, has the same sign as r²SCAN+rVV10."}, {"quantity": "dimerisation energy of the product", "definition": "2 InFI₂ → (InFI₂)₂", "eV": {"r²SCAN+rVV10": -2.05, "HSE06-D3(BJ)": -1.91, "rev-vdW-DF2": -1.69, "RPBE": -1.27, "ωB97M-V": -2.02}, "agreement": "The 4 methods with dispersion agree on the sign, and span 0.36 eV, or 18% of r²SCAN+rVV10's value. RPBE, without dispersion, has the same sign as r²SCAN+rVV10."}, {"quantity": "energy to take up the last ligand from another reagent", "definition": "[the surface with 1 I on its In atom and 1 F fewer] + SiI₄ → [the surface with 2 I on its In atom and 2 F fewer] + SiFI₃", "eV": {"r²SCAN+rVV10": -0.94, "HSE06-D3(BJ)": -1.13, "rev-vdW-DF2": -0.87, "RPBE": -0.56, "ωB97M-V": -1.0}, "agreement": "The 4 methods with dispersion agree on the sign, and span 0.26 eV, or 28% of r²SCAN+rVV10's value. RPBE, without dispersion, has the same sign as r²SCAN+rVV10."}, {"quantity": "energy of the whole removal from this site by that reagent", "definition": "[the starting surface] + 2 SiI₄ → [the surface without its In atom and 3 F] + InFI₂ + 2 SiFI₃", "eV": {"r²SCAN+rVV10": 3.5, "HSE06-D3(BJ)": 3.19, "rev-vdW-DF2": 2.61, "RPBE": 1.04, "ωB97M-V": 3.51}, "agreement": "The 4 methods with dispersion agree on the sign, and span 0.90 eV, or 26% of r²SCAN+rVV10's value. RPBE, without dispersion, has the same sign as r²SCAN+rVV10."}], "notes": ["In the search for the surface with 2 I on its In atom and 2 F fewer, the learned potential met a form 0.98 eV below its own lowest, in which a ligand was no longer bonded to the reacting atom, and which DFT didn't calculate. That form was passed over, so the state may be metastable."], "states": {"about": "All of these are r²SCAN+rVV10's, unless a key names another method. An atom's number is its place in the cell, and a bonded neighbour is any atom within about 1.3 times the sum of the covalent radii. A slab's gap and edges are those of the whole thin slab at its k-points, surface states and underside included, so they aren't the material's own. Those points omit Γ, so they can overstate even the slab's gap, and serve only to compare states. Where a molecule has no bound empty level, its LUMO is a state of its box. The dipole is the whole cell's, and is positive where its positive end is on top. Numbers differ from state to state. Positions are those of the reacting atom, its ligands and their bonded neighbours, or of the atoms around a vacancy, with the vacuum along +z.", "each": [{"state": "the starting surface", "formula": "In₄₈O₆₆F₁₂", "bonded_neighbours_Å": {"In102": "O85 2.11, O86 2.11, O84 2.11, F122 2.22, F123 2.22, F121 2.22"}, "bonds_that_tie_it_to_the_surface_Å": {"In102": [2.11, 2.11, 2.11, 2.22, 2.22, 2.22]}, "bader_charges_e": {"In102": 2.03}, "gap_eV": {"r²SCAN+rVV10": 1.99, "HSE06-D3(BJ)": 2.96}, "band_edges_from_the_vacuum_eV": {"r²SCAN+rVV10": {"highest_filled": -7.25, "lowest_empty": -5.26}, "HSE06-D3(BJ)": {"highest_filled": -7.94, "lowest_empty": -4.98}}, "dipole_e_Å": 0.04, "positions_Å": "O84 15.99 0.97 12.30; O85 14.33 -1.93 12.30; O86 12.65 0.96 12.30; In102 14.32 0.00 13.16; F121 14.38 1.89 14.32; F122 12.66 -0.89 14.32; F123 15.92 -0.99 14.32"}, {"state": "the surface with 1 I on its In atom and 1 F fewer", "formula": "In₄₈O₆₆IF₁₁", "bonded_neighbours_Å": {"In102": "O84 2.09, O86 2.11, O85 2.12, F121 2.25, F122 2.25, I126 2.95"}, "bonds_that_tie_it_to_the_surface_Å": {"In102": [2.09, 2.11, 2.12, 2.25, 2.25]}, "ligands'_bonds_to_metal_atoms_Å": ["I: I126–In101 3.14, I126–In102 2.95, I126–In111 2.92"], "rise_from_its_starting_place_Å": 0.03, "bader_charges_e": {"In102": 1.9, "I126": -0.41}, "gap_eV": {"r²SCAN+rVV10": 2.03, "HSE06-D3(BJ)": 2.99}, "dipole_e_Å": 0.14}, {"state": "the surface with 2 I on its In atom and 2 F fewer", "formula": "In₄₈O₆₆I₂F₁₀", "other_starts_relaxed_by_dft_lie_higher_by_eV": [0.46], "bonded_neighbours_Å": {"In102": "O84 2.10, O85 2.10, O86 2.11, F121 2.24, I126 3.07, I125 3.09"}, "bonds_that_tie_it_to_the_surface_Å": {"In102": [2.1, 2.1, 2.11, 2.24]}, "ligands'_bonds_to_metal_atoms_Å": ["I: I125–In101 3.00, I125–In102 3.09, I125–In111 2.92", "I: I126–In100 3.12, I126–In102 3.07, I126–In109 2.84"], "rise_from_its_starting_place_Å": 0.08, "bader_charges_e": {"In102": 1.81, "I125": -0.43, "I126": -0.42, "sum over the ligands": -0.85}, "gap_eV": {"r²SCAN+rVV10": 2.04, "HSE06-D3(BJ)": 2.86}, "band_edges_from_the_vacuum_eV": {"r²SCAN+rVV10": {"highest_filled": -7.08, "lowest_empty": -5.04}, "HSE06-D3(BJ)": {"highest_filled": -7.63, "lowest_empty": -4.77}}, "dipole_e_Å": 0.2, "positions_Å": "O84 15.97 0.98 12.35; O85 14.31 -1.91 12.33; O86 12.68 0.94 12.40; In100 12.57 3.09 13.12; In101 12.52 -3.08 13.09; In102 14.36 -0.02 13.24; In109 16.29 2.99 13.48; In111 10.76 0.19 13.50; F121 16.03 -1.04 14.34; I125 12.49 -1.18 15.41; I126 14.43 2.12 15.44"}, {"state": "HI", "formula": "HI", "bonded_neighbours_Å": {"H1": "I2 1.61"}, "bader_charges_e": {"H1": -0.06, "I2": 0.06}}, {"state": "HF", "formula": "HF", "bonded_neighbours_Å": {"H1": "F2 0.92"}, "bader_charges_e": {"H1": 0.72, "F2": -0.72}}, {"state": "the surface without its In atom and 3 F", "formula": "In₄₇O₆₆F₉", "other_starts_relaxed_by_dft_lie_higher_by_eV": [0.38, 0.4, 0.47], "bonded_neighbours_Å": {"O86": "In110 2.06, In61 2.08, In100 2.13", "O85": "In109 2.06, In59 2.08, In101 2.13", "O84": "In108 2.06, In60 2.08, In99 2.13", "F120": "In110 2.12, In101 2.21", "F121": "In109 2.12, In99 2.21", "In110": "O86 2.06, O92 2.15, O89 2.15, O117 2.16, F120 2.12", "In109": "O85 2.06, O91 2.15, O88 2.15, O119 2.16, F121 2.12", "In108": "O84 2.06, O90 2.15, O87 2.15, O118 2.16, F122 2.12"}, "gap_eV": {"r²SCAN+rVV10": 1.71, "HSE06-D3(BJ)": 2.71}, "dipole_e_Å": 0.43, "positions_Å": "O84 16.06 0.93 12.23; O85 14.26 -1.97 12.23; O86 12.65 1.04 12.23; In108 16.14 2.71 13.27; In109 15.75 -2.93 13.27; In110 11.07 0.22 13.27; F120 12.13 -1.15 14.48; F121 16.41 -1.32 14.48"}, {"state": "InFI₂", "formula": "InI₂F", "bonded_neighbours_Å": {"In1": "F2 1.94, I4 2.62, I3 2.63"}, "bader_charges_e": {"In1": 1.41, "F2": -0.71, "I3": -0.35, "I4": -0.35}, "homo_lumo_gap_eV": {"r²SCAN+rVV10": 3.69, "HSE06-D3(BJ)": 4.37}, "positions_Å": "In1 8.34 8.27 7.89; F2 9.09 8.73 6.16; I3 6.91 6.08 7.98; I4 8.89 9.92 9.86"}, {"state": "InF₃", "formula": "InF₃", "bonded_neighbours_Å": {"In1": "F4 1.92, F3 1.92, F2 1.92"}, "bader_charges_e": {"In1": 2.05, "F4": -0.68}}, {"state": "(InFI₂)₂", "formula": "In₂I₄F₂", "bonded_neighbours_Å": {"In1": "F6 2.11, F2 2.11, I3 2.63, I4 2.63", "In5": "F2 2.11, F6 2.11, I7 2.63, I8 2.63"}, "bader_charges_e": {"In1": 1.48, "In5": 1.48, "F6": -0.75, "I8": -0.36}}, {"state": "SiI₄", "formula": "SiI₄", "bonded_neighbours_Å": {"Si1": "I5 2.44, I3 2.44, I2 2.44, I4 2.44"}, "bader_charges_e": {"Si1": 2.04, "I5": -0.51}}, {"state": "SiFI₃", "formula": "SiI₃F", "bonded_neighbours_Å": {"Si1": "F2 1.58, I5 2.42, I3 2.42, I4 2.42"}, "bader_charges_e": {"Si1": 2.5, "F2": -0.87, "I5": -0.54}}]}, "run_times": ["r²SCAN+rVV10 relaxation in our DFT code, with the learned potential PET-MAD choosing the steps, 12 runs (122 to 126 atoms): 87 to 334 s each on 16 vCPUs (AMD EPYC, Intel Xeon).", "r²SCAN+rVV10 single point in our DFT code, with a search for lower electronic states, 12 runs (122 to 126 atoms): 194 to 793 s each on 16 vCPUs (AMD EPYC, Intel Xeon).", "search for low forms with the learned potential PET-MAD and D3(BJ), 7 runs (122 to 126 atoms): 960 to 3,901 s each on 16 vCPUs (AMD EPYC, Intel Xeon).", "search for low forms with the learned potential PET-MAD and D3(BJ) (126 atoms): 1,986 s on 32 vCPUs (AMD EPYC).", "rev-vdW-DF2 single point in our DFT code, with a search for lower electronic states, 5 runs (122 to 126 atoms): 163 to 375 s each on 16 vCPUs (AMD EPYC, AMD EPYC 9755, Intel Xeon).", "RPBE single point in our DFT code, with a search for lower electronic states, 5 runs (122 to 126 atoms): 143 to 238 s each on 16 vCPUs (AMD EPYC).", "HSE06-D3(BJ) single point in our DFT code, with a search for lower electronic states, 3 runs (122 to 126 atoms): 30 to 32 s each on one H200.", "ωB97M-V single point in our DFT code, with a search for lower electronic states, 3 runs (122 to 126 atoms): 99 to 112 s each on one H200.", "HSE06-D3(BJ) single point in our DFT code, with a search for lower electronic states, 2 runs (122 to 126 atoms): 34 to 38 s each on one H100.", "ωB97M-V single point in our DFT code, with a search for lower electronic states, 2 runs (122 to 126 atoms): 114 to 118 s each on one H100.", "search for a molecule's low forms with the learned potential OrbMol-v2, 7 runs (2 to 7 atoms): 9 to 24 s each on 8 vCPUs (AMD EPYC).", "r²SCAN+rVV10 relaxation of a molecule in our DFT code, with the learned potential OrbMol-v2 choosing the steps, 7 runs (2 to 8 atoms): 12 to 99 s each on 16 vCPUs (AMD EPYC, Intel Xeon).", "r²SCAN+rVV10 single point of a molecule in our DFT code, with a search for lower electronic states, 6 runs (2 to 5 atoms): 32 to 56 s each on 8 vCPUs (AMD EPYC, Intel Xeon).", "rev-vdW-DF2 single point of a molecule in our DFT code, with a search for lower electronic states, 6 runs (2 to 5 atoms): 18 to 66 s each on 8 vCPUs (AMD EPYC, Intel Xeon).", "RPBE single point of a molecule in our DFT code, with a search for lower electronic states, 6 runs (2 to 5 atoms): 9 to 35 s each on 8 vCPUs (AMD EPYC, Intel Xeon).", "HSE06-D3(BJ) single point of a molecule in our DFT code, with a search for lower electronic states, 3 runs (2 to 4 atoms): 19 to 23 s each on 8 vCPUs (AMD EPYC).", "ωB97M-V single point of a molecule in our DFT code, with a search for lower electronic states, 3 runs (2 to 4 atoms): 58 to 90 s each on 8 vCPUs (AMD EPYC).", "HSE06-D3(BJ) single point of a molecule in our DFT code, with a search for lower electronic states, 2 runs (4 to 8 atoms): 72 to 110 s each on 16 vCPUs (Intel Xeon).", "ωB97M-V single point of a molecule in our DFT code, with a search for lower electronic states, 2 runs (4 to 8 atoms): 142 to 198 s each on 16 vCPUs (Intel Xeon).", "r²SCAN+rVV10 single point of a molecule in our DFT code, with a search for lower electronic states (8 atoms): 32 s on 16 vCPUs (AMD EPYC).", "rev-vdW-DF2 single point of a molecule in our DFT code, with a search for lower electronic states (8 atoms): 75 s on 16 vCPUs (Intel Xeon).", "RPBE single point of a molecule in our DFT code, with a search for lower electronic states (8 atoms): 14 s on 16 vCPUs (Intel Xeon).", "HSE06-D3(BJ) single point of a molecule in our DFT code, with a search for lower electronic states, 2 runs (5 atoms): 11 to 17 s each on one H200.", "ωB97M-V single point of a molecule in our DFT code, with a search for lower electronic states, 2 runs (5 atoms): 18 to 20 s each on one H200."]}